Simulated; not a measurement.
{"formula": "GeSi", "space_group": "F-43m", "property": "point defect", "of": {"defect": "Sn on Ge's site"}, "method": {"name": "r²SCAN supercell at one k-point, searched from several starting structures in PBEsol, corrected for its size, and set against HSE06's band edges, with the energies of the states that are stable or nearly so from a larger supercell of 128 atoms", "program": "VASP 6.6.1, with our DFT code for the band edges and the permittivity, and pydefect 0.10.1 for the correction", "known_error": "This sort of defect wasn't checked systematically, but donors' levels deeper than 0.1 eV were 0.4 eV from measured ones on average, and anion vacancies' 0.6 eV; formation energies were 0.5 eV off for Schottky and Frenkel pairs, nearly all in halides, and a like calculation of neutral oxygen vacancies was 0.8 eV off; those tests had no larger supercell."}, "notes": ["An electron that might trap itself beside it wasn't sought. Only the nearest neighbours are listed, so longer bonds may be left out."], "caution": "Some of these results are doubtful; see the notes after them.", "values": {"host_band_gap_eV": 1.1, "stable_charges": [0], "transition_levels": [], "formation_energy_with_fermi_level_at_valence_band_top_eV": {"0": 0.59}, "formation_energy_with_fermi_level_in_mid_gap_eV": 0.59, "growth_for_these_energies": {"favours_the_defect": "most", "chemical_potentials_from_elements_at_0_K_eV": {"Sn": 0.0, "Ge": 0.0}, "in_equilibrium_with": ["the phases into which the crystal would decompose, in its place", "elemental Ge", "elemental Sn"]}}, "structure": {"cell": {"a": 5.545}, "sites": [["Ge", "4a", 0, 0, 0], ["Si", "4c", 0.25, 0.25, 0.25]], "relaxed_in": "r²SCAN", "starting_structure": "a calculated one from the Materials Project"}, "ground_state": {"method": "r²SCAN", "program": "our DFT code", "energy_above_hull_meV_per_atom": 13, "magnetic_order": "none"}, "notes_on_the_results": {"notes": ["Charges from +2 to −2 were calculated, in a supercell of 54 atoms whose images lie 11.8 Å apart. There, at one mean-value k-point, away from Γ, VASP relaxed 15 defect structures with PBEsol, and then, with r²SCAN, the best at each charge that the defect held. A relaxation stops, often at its first step in the second functional, once it is predicted to gain under 4 meV more in the first or 8 meV in the second, and that gain is counted. One that runs out of steps may have up to 50 meV left. The size correction (after Kumagai and Oba) uses a static permittivity of 13.0.", "Aligned by the mean electrostatic potential, HSE06's valence-band top lies 0.20 eV below r²SCAN's, and its conduction-band bottom 0.13 eV above r²SCAN's, whose gap is 0.78 eV with the supercell's settings. Unless it is said below, a deep level stays put while those edges move, so its depth changes by that edge's shift.", "With r²SCAN, VASP also relaxed the states that are stable or nearly so in a larger supercell, of 128 atoms whose images lie 15.7 Å apart, and corrected them likewise. That changed their energies by −0.04 eV at 0. The results include those changes, while the structures and any other state's energy are the first cell's. Counting from the valence-band top, the first cell alone gave no level in the gap.", "The defect is neutral at every Fermi level, with no level in the gap.", "At a charge of 0, it has 4 Si at 2.52 Å, where Ge had 4 Si at 2.40 Å.", "These energies put the crystal 13 meV per atom above its competing phases of other formulas, which is within the functional's error, so it is taken as level with them, which narrows the chemical potentials' range or fixes them.", "Another form of this crystal is 5 meV per atom lower, so this one may be unstable to a distortion that this supercell can't hold.", "The functionals r²SCAN, HSE06 and DD-RSH-CAM agree that this defect stays neutral, with no donor or acceptor level. These results aren't independent: each hybrid starts from r²SCAN's structures and spins and tries no other charge, and r²SCAN takes HSE06's band edges.", "Across a series of dopants on Ge's site in this crystal, r²SCAN, HSE06 and DD-RSH-CAM mostly agree on the trend of the levels that all three give as values. Among 18 dopants, 131 pairs of those levels have the same charges and lie at least 5% of the gap apart in some functional, and all three put 125 of these pairs in the same order. That leaves out any level that one of them doesn't settle, on which they may agree less. On whether a dopant can turn positive, negative, both or neither anywhere in the gap, they agree for 22 of the 24 whose stable charges all three give.", "The remaining notes are on the crystal's structure and ground state.", "At its size, the gap in r²SCAN is typically 20 to 40% too narrow, by our tests, and can be under half the real one."]}, "run_times": {"this_property": ["Our DFT code, r²SCAN single point (2 atoms, 6×6×6 k-mesh): 2 s on 4 vCPUs (AMD EPYC 9R05).", "Our DFT code, HSE06 single point with band energies (2 atoms, 7×7×7 k-mesh, bands at 3 k-points): 6 s on 16 vCPUs (AMD EPYC).", "Our DFT code, r²SCAN single point with band energies (2 atoms, 432 k-points, bands at 4 k-points): 3 s on 4 vCPUs (Intel Xeon 6975P-C).", "Our DFT code, r²SCAN DFPT Γ-point phonons, permittivity and Born charges with their ground state (2 atoms, 7×7×7 k-mesh, 10×10×10 k-mesh for the density and further k-points of its own for the field's response): 12 s on 4 vCPUs (Intel Xeon 6975P-C).", "pydefect, finite-size charge corrections, 12 runs: 1 to 3 s each on 4 vCPUs (AMD EPYC), summing to 23 s.", "Its runs, timed or not, include those on the perfect crystal, and any on an element, but not those behind its hull of competing phases."]}}